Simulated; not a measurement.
{"formula": "C10H10Br2Cl6N2Sn", "space_group": "P2_1/c", "property": "Bader charges", "method": {"name": "r²SCAN+rVV10, with Bader's analysis of the density", "program": "our DFT code", "known_error": "In our tests on over 100 crystals, our DFT code's and VASP's mean charges of an element differed by 0.01 e in the median, and by about 0.3 e at most, in perchlorates, where our DFT code's match a calculation with all the electrons."}, "notes": ["Sites are numbered by element in the order of the structure's list, and are given only where an element's atoms differ by 0.05 e or more.", "A Bader charge is not an oxidation state: in a salt it's usually smaller, and in an alloy it also counts how the atoms share the space.", "Our own script averages the atoms' charges, and gives any maximum of the density on a bond between two like atoms of a non-metal or metalloid to those atoms.", "The values leave out spin–orbit coupling.", "The remaining notes are on the crystal's structure and ground state.", "In a crystal of molecules, the gap in r²SCAN+rVV10 was typically 35 to 45% narrower than by G₀W₀ in our tests."], "structure": {"cell": {"a": 8.929, "b": 10.678, "c": 11.102, "beta": 118.15}, "sites": [["N", "4e", 0.2628, 0.1862, 0.4101], ["H", "4e", 0.1414, 0.1538, 0.3501], ["H", "4e", 0.2284, 0.1801, 0.7663], ["H", "4e", 0.2778, 0.7118, 0.382], ["H", "4e", 0.3915, 0.6151, 0.7988], ["H", "4e", 0.468, 0.6034, 0.6005], ["Sn", "2a", 0, 0, 0], ["C", "4e", 0.3199, 0.2195, 0.8628], ["C", "4e", 0.3613, 0.1278, 0.5285], ["C", "4e", 0.4093, 0.7402, 0.4412], ["C", "4e", 0.4714, 0.663, 0.8936], ["C", "4e", 0.4855, 0.1799, 0.9366], ["Br", "4e", 0.2606, -0.0014, 0.5782], ["Cl", "4e", 0.0536, 0.5277, 0.3022], ["Cl", "4e", 0.0926, 0.7152, 0.5731], ["Cl", "4e", 0.2897, 0.0756, 0.1357]], "relaxed_in": "r²SCAN+rVV10", "starting_structure": "a measured one from the Crystallography Open Database"}, "values": {"mean_charges_e": {"N": -1.34, "H": 0.22, "Sn": 2.15, "C": 0.21, "Br": 0.06, "Cl": -0.64}, "charges_of_unlike_sites_e": {"H1": 0.51, "H2": 0.15, "H3": 0.14, "H4": 0.15, "H5": 0.13, "C1": 0.48, "C2": 0.45, "C3": 0.0, "C4": 0.06, "C5": 0.05}, "mean_basin_volumes_Å3": {"N": 12.6, "H": 5.1, "Sn": 12.4, "C": 10.8, "Br": 35.4, "Cl": 32.0}}, "ground_state": {"method": "r²SCAN+rVV10", "program": "our DFT code", "energy_above_hull_meV_per_atom": 195, "magnetic_order": "none"}, "run_times": {"this_property": ["Our DFT code, r²SCAN+rVV10 single point with Bader charges (62 atoms, 48 k-points): 37 s on 16 vCPUs (AMD EPYC)."]}}